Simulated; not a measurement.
{"formula": "CoNbTe2", "space_group": "P2_1/c", "property": "magnetic moments under pressure", "method": {"name": "r²SCAN+rVV10, from cells of slightly less and more volume with the shape and atoms relaxed, at 0 K", "program": "dft", "known_error": "In our tests of r²SCAN on three strongly magnetic metals, the net moment's fall with pressure was within 12% of the measured one in two of them, but three times too small in YFe₂, and in 29 crystals whose d ln m/d ln V was 1 or more, another meta-GGA found no magnetic order in half, and typically differed by a factor of two in the rest."}, "notes": ["Its molecules, chains or layers are only weakly bound to one another, so the modulus, and any slope per GPa, is rough.", "The values leave out spin–orbit coupling.", "The remaining notes are on the crystal's structure and ground state.", "A real form can lie above another if it is made at high pressure or temperature. DFT can also misrank two forms, as r²SCAN puts rutile above anatase, and hcp Co above bcc.", "r²SCAN+rVV10 can give a metal moments that are too large, or that the real one lacks, and can choose the wrong order."], "structure": {"cell": {"a": 8.267, "b": 6.293, "c": 7.872, "beta": 117.22}, "sites": [["Co", "4e", 0.1122, 0.1487, 0.0575], ["Nb", "4e", 0.0139, 0.5166, 0.8052], ["Te", "4e", 0.2239, 0.7438, 0.634], ["Te", "4e", 0.3167, 0.2489, 0.9085]], "relaxed_in": "r²SCAN+rVV10", "starting_structure": "a measured one from the Crystallography Open Database"}, "values": {"log_moment_slope_with_log_volume": 1.31, "hydrostatic_bulk_modulus_GPa": 35.0}, "ground_state": {"method": "r²SCAN+rVV10", "program": "dft", "energy_above_hull_meV_per_atom": 76, "magnetic_order": "antiferromagnetic"}, "notes_on_the_results": {"notes": ["With 2% less and more volume (steps of 0.02 in ln V), and the shape and atoms relaxed, in the same magnetic order, the pressure changes by +0.78 and −0.62 GPa, which is a bulk modulus of 35.0 GPa. Each 1% of volume changes a by 0.55%, b by 0.18% and c by 0.12%, and the angles too.", "The integral of the spin density's size, which is 0.43 μB per atom, changes by −2.72% when squeezed and by +2.51% when stretched, so d ln m/d ln V is 1.31.", "The remaining notes are on the crystal's structure and ground state.", "The crystal lies 76 meV per atom above another structure of this formula, one built by analogy with a form of CoTaTe₂, in space group P3m1."]}, "run_times": {"this_property": ["r²SCAN+rVV10 relaxation in a fixed cell, 9 runs (16 atoms, 240 k-points, spin-polarised): from 85 s (3 steps) to 4.3 min (6 steps) on 16 vCPUs (AMD EPYC), summing to 27 min."]}}